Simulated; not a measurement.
{"formula": "VFeIr6", "space_group": "P4/mmm", "property": "altermagnetism and spin splitting", "method": {"name": "r²SCAN", "program": "dft", "known_error": "Its classing of a given order agreed with a second analysis for all 137 antiferromagnets in our tests, so it is as sure as the calculated order and structure."}, "notes": ["In the calculated order, spins are opposed in half of the Fe–Fe pairs at 3.81 Å and in all at 5.38 Å. The real crystal's pattern can be another.", "The values leave out spin–orbit coupling.", "The remaining notes are on the crystal's structure and ground state.", "r²SCAN puts the magnetic metals Cr, Fe and Co too low in energy beside many of their compounds, so one that has been made can seem unstable, most of all where that element is among its competing phases.", "r²SCAN can give a metal moments that are too large, or that the real one lacks, and can choose the wrong order."], "values": {"is_altermagnet": false, "largest_spin_moment_within_a_sphere_μB": 3.29}, "structure": {"cell": {"a": 3.806, "c": 7.628}, "sites": [["V", "1a", 0, 0, 0], ["Fe", "1b", 0, 0, 0.5], ["Ir", "1c", 0.5, 0.5, 0], ["Ir", "1d", 0.5, 0.5, 0.5], ["Ir", "4i", 0, 0.5, 0.2463]], "relaxed_in": "r²SCAN", "starting_structure": "a calculated one from the Alexandria database"}, "ground_state": {"method": "r²SCAN", "program": "dft", "energy_above_hull_meV_per_atom": 10, "magnetic_order": "antiferromagnetic"}, "notes_on_the_results": {"notes": ["It isn't an altermagnet, since a translation takes one spin's atoms to the other's, which makes the two spins' bands the same at every k-point. None of the orders that were searched is one."]}}